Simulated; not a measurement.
{"material": "CoSi on Cd₂SeTe(001)", "family": "semiconductors under one contact", "design": {"semiconductor": "Cd2SeTe", "face": "(001)", "contact": "CoSi"}, "name": "CoSi on Cd₂SeTe(001)", "semiconductor": "Cd2SeTe", "semiconductor_face": "(001)", "contact": "CoSi", "contact_structure": "FeSi type", "contact_space_group": "P2_13", "spin": "none, so any magnetic order is left out", "terminating_element": null, "segregated_element": null, "method": "Periodic cells of alternating semiconductor and contact, each with two interfaces and its own orientation of the contact, which takes the strain. The learned potential PET-MAD chose each cell's endings and arrangement. Our DFT code then relaxed all but the semiconductor's middle in r²SCAN (PAW, 480 eV). A barrier joins r²SCAN's Fermi level to the bulk's HSE06 band edges through the electrostatic potential in that middle, with spin–orbit coupling in the valence edge. It and the interface energy are means of the cell's two interfaces. The interface energy is against the bulk semiconductor and the strained contact, whose strain energy is the learned potential's, at the chemical potentials given, which are in the middle of any range that is left free, and against the pure element for any added atoms. That with no reservoir has each cell at the potentials that favour it least, of those that the two crystals allow with the difference between the two mixed elements held as given. A relaxation has settled once its forces are under 0.12 eV/Å and the next step promises under 0.03 eV, or once they are under 0.35 eV/Å and two steps have gained under 0.03 eV.", "check_against_measurements": {"summary": "The calculated electron barriers were compared with 84 published values, for cleanly laid metals and a few silicides on 16 semiconductors, and their difference between two semiconductors under one contact was 0.42 eV off (root mean square), or 0.38 eV without two partly finished cases. Diamond, SiC, GaN and ZnO were then set aside, as their barriers had been 0.6 to 1.2 eV off in separate checks of changing the contact, and on the other eleven it was 0.30 eV off, against 0.58 eV for predicting none, with barriers that were 0.16 eV too low on average, and nearly 0.4 eV on ZnS, ZnTe and CdTe. The difference between two contacts on one III–V crystal was worse than predicting none, and so was that between two nitrides or other such compounds on Si or Ge. On Ge, counting a later comparison, six of the seven contacts that were calculated under 0.35 eV measure 0.49 to 0.60. The ordered alloys, InAs, GaSb, AlSb, AlP, BP, BAs, BeTe, CdSe, the polar faces of CdS, compound contacts on any of these but Si and Ge, hole barriers, interface energies and the effect of changing the face are unchecked.", "properties": {"electron barrier": {"bar": "missed, with an error in a change of 0.42 eV, against a bar of 0.40 and 1.50 for predicting no change, once two partly finished cases are counted", "least_change_taken_as_resolved": "0.45 eV"}}, "failed": {"a barrier's change between two contacts on one III–V crystal": "an error in a change of 0.22 eV, against a bar of 0.40 and 0.17 for predicting no change", "a barrier's change between two nitrides or other such compounds on Si or Ge": "an error in a change of 0.36 eV, against a bar of 0.40 and 0.26 for predicting no change"}}, "notes": ["every interface is clean and at 0 K; the search lets the outer 3 to 4 Å of each crystal mix, which for a reactive metal can take up most or all of the contact, as that may be only 11 Å thick", "the search is short and can miss the lowest arrangement, and the barriers have no image lowering or band bending", "the k-mesh is shifted to leave out the zone's centre, so states at a band's very edge aren't sampled; a negative barrier means that the Fermi level lies in the band, and its size is rough", "VASP supplied the band edges' small steps from the k-mesh to the true extrema, and the spin–orbit shift", "the two mixed elements' chemical potentials differ as the energies of formation of CdSe and CdTe do, or as nearly as the contact allows", "Cd₂SeTe is an ordered crystal, which stands for the alloy with equal parts", "a parent compound's calculated gap is 0.2 to 0.4 eV too narrow, so this crystal's is probably narrower than the real alloy's"], "caution": "Some of these results are doubtful; see the notes after them.", "electron_barrier_eV": 0.08, "hole_barrier_eV": 1.02, "hse06_band_gap_eV": 1.1, "interface_energy_J_per_m2": 1.9, "interface_energy_with_no_reservoir_J_per_m2": 2.26, "values_are": "means over the cells", "cells_without_a_result": 0, "barrier_standard_error_eV": 0.18, "barrier_standard_error_is": "from the difference between a cell's two interfaces", "chemical_potentials_against_the_elements_eV": {"Cd": -0.55, "Se": -0.95, "Te": -0.55, "Co": -0.49, "Si": -0.49}, "cells": [{"contact_face": "(100)", "contact_strains_percent": [2.7, 2.7], "area_angstrom2": 40.5, "formula": "Cd17Co26Se8Si25Te10", "electron_barrier_eV": -0.04, "hole_barrier_eV": 1.14, "interface_energy_J_per_m2": 1.77, "rough_electron_barriers_at_the_semiconductors_upper_and_lower_faces_from_the_field_in_its_middle_eV": [-0.21, 0.13], "k_mesh": [4, 4, 1], "largest_force_eV_per_angstrom": 0.084, "relaxation_settled": true, "thickest_mixed_layer_angstrom": 0.0, "contact_atoms": 51, "contact_atoms_over_3.6_angstrom_from_the_semiconductors": 38, "structure_from_the_learned_potential": {"lattice_angstrom": [[4.5, 4.501, 0.0], [-4.5, 4.501, 0.0], [-0.346, 1.967, 42.043]], "species": ["Co", "Co", "Si", "Si", "Co", "Si", "Si", "Co", "Co", "Co", "Si", "Si", "Si", "Si", "Co", "Co", "Cd", "Te", "Te", "Cd", "Cd", "Se", "Se", "Cd", "Cd", "Te", "Te", "Cd", "Cd", "Se", "Se", "Cd", "Cd", "Te", "Te", "Cd", "Cd", "Se", "Se", "Cd", "Cd", "Te", "Te", "Cd", "Cd", "Se", "Se", "Cd", "Cd", "Te", "Te", "Co", "Si", "Co", "Co", "Si", "Si", "Co", "Si", "Si", "Co", "Co", "Co", "Co", "Si", "Si", "Si", "Si", "Co", "Co", "Co", "Co", "Si", "Si", "Si", "Si", "Co", "Co", "Co", "Co", "Si", "Si", "Si", "Si", "Co", "Co"], "cartesian_positions_angstrom": [[0.873, 4.696, -16.544], [-3.631, 4.703, -16.539], [3.06, 5.609, -16.467], [-1.437, 5.609, -16.468], [3.116, 3.434, -15.645], [0.77, 2.52, -15.642], [0.782, 7.043, -15.631], [-1.393, 3.451, -15.632], [2.137, 5.68, -14.418], [-2.377, 5.654, -14.401], [-0.046, 4.795, -14.191], [-0.087, 0.294, -14.16], [2.087, 3.441, -13.618], [-2.376, 3.388, -13.537], [-0.174, 2.546, -13.519], [-0.142, 7.047, -13.493], [-1.96, 5.803, -11.767], [0.577, 6.769, -10.989], [0.018, 2.206, -10.976], [-0.004, 4.475, -9.305], [-0.089, 8.912, -9.292], [2.224, 4.494, -7.794], [-2.265, 4.51, -7.827], [-2.25, 6.751, -6.324], [2.25, 6.751, -6.324], [0.0, 6.751, -4.631], [0.0, 2.25, -4.631], [0.0, 0.0, -2.94], [0.0, 4.501, -2.94], [2.25, 4.501, -1.47], [-2.25, 4.501, -1.47], [-2.25, 6.751, 0.0], [2.25, 6.751, 0.0], [0.0, 6.751, 1.693], [0.0, 2.25, 1.693], [0.0, 0.0, 3.384], [0.0, 4.501, 3.384], [2.25, 4.501, 4.854], [-2.25, 4.501, 4.854], [-2.25, 6.751, 6.324], [2.25, 6.751, 6.324], [0.001, 6.753, 8.033], [-0.003, 2.255, 8.025], [-4.472, 4.511, 9.698], [-0.009, 4.497, 9.702], [2.259, 4.481, 11.185], [-2.245, 4.54, 11.233], [2.111, 6.74, 12.566], [2.218, 2.297, 12.736], [-0.132, 2.289, 14.354], [0.016, 6.672, 14.447], [4.201, 4.422, 15.716], [-2.66, 5.049, 15.738], [-0.616, 4.363, 15.746], [0.588, 2.183, 16.893], [2.723, 3.128, 16.936], [-1.792, 2.949, 16.961], [0.533, 6.7, 16.967], [0.52, 4.52, 17.678], [-4.041, 4.488, 17.792], [-1.73, 5.428, 17.862], [2.798, 5.395, 17.87], [-2.682, 3.141, 19.082], [1.797, 3.156, 19.068], [-0.367, 6.757, 19.096], [-0.363, 2.27, 19.088], [1.869, 5.317, 19.93], [-2.622, 5.324, 19.931], [4.063, 4.417, 19.997], [-0.436, 4.419, 19.983], [0.525, 6.672, 21.213], [0.526, 2.172, 21.208], [2.71, 3.073, 21.26], [-1.784, 3.074, 21.263], [-4.036, 4.503, 22.084], [0.462, 4.501, 22.078], [-1.723, 5.405, 22.135], [2.778, 5.404, 22.135], [-2.689, 3.158, 23.355], [1.81, 3.157, 23.354], [-0.374, 6.751, 23.419], [-0.374, 2.25, 23.419], [1.874, 5.323, 24.233], [-2.627, 5.326, 24.237], [4.064, 4.422, 24.281], [-0.442, 4.422, 24.278]]}, "structure_relaxed_in_r2scan": {"lattice_angstrom": [[4.5, 4.501, 0.0], [-4.5, 4.501, 0.0], [-0.341, 1.968, 42.052]], "species": ["Co", "Co", "Si", "Si", "Co", "Si", "Si", "Co", "Co", "Co", "Si", "Si", "Si", "Si", "Co", "Co", "Cd", "Te", "Te", "Cd", "Cd", "Se", "Se", "Cd", "Cd", "Te", "Te", "Cd", "Cd", "Se", "Se", "Cd", "Cd", "Te", "Te", "Cd", "Cd", "Se", "Se", "Cd", "Cd", "Te", "Te", "Cd", "Cd", "Se", "Se", "Cd", "Cd", "Te", "Te", "Co", "Si", "Co", "Co", "Si", "Si", "Co", "Si", "Si", "Co", "Co", "Co", "Co", "Si", "Si", "Si", "Si", "Co", "Co", "Co", "Co", "Si", "Si", "Si", "Si", "Co", "Co", "Co", "Co", "Si", "Si", "Si", "Si", "Co", "Co"], "cartesian_positions_angstrom": [[0.861, 4.696, -16.526], [-3.637, 4.704, -16.516], [3.067, 5.6, -16.484], [-1.435, 5.6, -16.477], [3.119, 3.411, -15.648], [0.78, 2.513, -15.659], [0.781, 7.031, -15.649], [-1.383, 3.429, -15.634], [2.15, 5.67, -14.429], [-2.377, 5.637, -14.383], [-0.037, 4.805, -14.229], [-0.081, 0.297, -14.188], [2.096, 3.439, -13.648], [-2.384, 3.371, -13.578], [-0.144, 2.552, -13.51], [-0.156, 7.052, -13.485], [-1.967, 5.85, -11.766], [0.592, 6.766, -10.954], [0.007, 2.2, -10.938], [-0.013, 4.48, -9.279], [-0.116, 8.897, -9.275], [2.211, 4.495, -7.76], [-2.278, 4.512, -7.802], [-2.25, 6.751, -6.324], [2.25, 6.751, -6.324], [0.0, 6.751, -4.631], [0.0, 2.25, -4.631], [0.0, 0.0, -2.94], [0.0, 4.501, -2.94], [2.25, 4.501, -1.47], [-2.25, 4.501, -1.47], [-2.25, 6.751, 0.0], [2.25, 6.751, 0.0], [0.0, 6.751, 1.693], [0.0, 2.25, 1.693], [0.0, 0.0, 3.384], [0.0, 4.501, 3.384], [2.25, 4.501, 4.854], [-2.25, 4.501, 4.854], [-2.25, 6.751, 6.324], [2.25, 6.751, 6.324], [-0.0, 6.756, 8.022], [-0.004, 2.257, 8.016], [-4.489, 4.512, 9.704], [-0.026, 4.502, 9.708], [2.24, 4.49, 11.153], [-2.262, 4.545, 11.199], [2.066, 6.75, 12.552], [2.162, 2.304, 12.714], [-0.169, 2.277, 14.361], [-0.026, 6.703, 14.432], [4.198, 4.415, 15.703], [-2.668, 5.011, 15.759], [-0.616, 4.369, 15.728], [0.604, 2.173, 16.858], [2.734, 3.14, 16.968], [-1.764, 2.952, 16.985], [0.538, 6.723, 16.967], [0.52, 4.528, 17.688], [-4.042, 4.487, 17.814], [-1.715, 5.432, 17.85], [2.801, 5.387, 17.852], [-2.655, 3.134, 19.081], [1.808, 3.138, 19.073], [-0.358, 6.753, 19.113], [-0.349, 2.255, 19.106], [1.878, 5.316, 19.935], [-2.61, 5.323, 19.938], [4.078, 4.425, 19.983], [-0.416, 4.426, 19.963], [0.526, 6.682, 21.222], [0.525, 2.178, 21.225], [2.715, 3.075, 21.27], [-1.773, 3.074, 21.271], [-4.032, 4.494, 22.085], [0.464, 4.494, 22.076], [-1.723, 5.39, 22.128], [2.778, 5.388, 22.129], [-2.672, 3.141, 23.374], [1.822, 3.142, 23.375], [-0.367, 6.748, 23.421], [-0.366, 2.243, 23.425], [1.881, 5.325, 24.228], [-2.623, 5.326, 24.232], [4.079, 4.432, 24.276], [-0.424, 4.435, 24.278]]}}, {"contact_face": "(110)", "contact_strains_percent": [2.7, -3.2], "area_angstrom2": 81.0, "formula": "Cd36Co48Se21Si45Te20", "electron_barrier_eV": -0.09, "hole_barrier_eV": 1.18, "interface_energy_J_per_m2": 1.98, "rough_electron_barriers_at_the_semiconductors_upper_and_lower_faces_from_the_field_in_its_middle_eV": [-0.54, 0.36], "k_mesh": [4, 2, 1], "largest_force_eV_per_angstrom": 0.101, "relaxation_settled": true, "thickest_mixed_layer_angstrom": 0.0, "contact_atoms": 93, "contact_atoms_over_3.6_angstrom_from_the_semiconductors": 59, "structure_from_the_learned_potential": {"lattice_angstrom": [[4.5, 4.501, 0.0], [-9.0, 9.002, 0.0], [-2.99, 5.26, 42.751]], "species": ["Si", "Si", "Si", "Si", "Si", "Si", "Co", "Co", "Co", "Si", "Si", "Si", "Co", "Co", "Co", "Co", "Co", "Co", "Si", "Co", "Co", "Co", "Si", "Si", "Si", "Si", "Si", "Se", "Se", "Se", "Se", "Se", "Cd", "Cd", "Cd", "Cd", "Te", "Te", "Te", "Te", "Cd", "Cd", "Cd", "Cd", "Se", "Se", "Se", "Se", "Cd", "Cd", "Cd", "Cd", "Te", "Te", "Te", "Te", "Cd", "Cd", "Cd", "Cd", "Se", "Se", "Se", "Se", "Cd", "Cd", "Cd", "Cd", "Te", "Te", "Te", "Te", "Cd", "Cd", "Cd", "Cd", "Se", "Se", "Se", "Se", "Cd", "Cd", "Cd", "Cd", "Te", "Te", "Te", "Te", "Cd", "Cd", "Cd", "Cd", "Cd", "Se", "Se", "Se", "Se", "Cd", "Cd", "Cd", "Te", "Te", "Te", "Te", "Co", "Co", "Co", "Si", "Si", "Si", "Co", "Co", "Co", "Co", "Co", "Co", "Si", "Si", "Si", "Co", "Co", "Co", "Si", "Si", "Si", "Si", "Si", "Si", "Co", "Co", "Co", "Si", "Si", "Si", "Co", "Co", "Co", "Co", "Co", "Co", "Si", "Si", "Si", "Co", "Co", "Co", "Si", "Si", "Si", "Si", "Si", "Si", "Co", "Co", "Co", "Si", "Si", "Si", "Co", "Co", "Co", "Co", "Co", "Co", "Si", "Si", "Si", "Co", "Co", "Co"], "cartesian_positions_angstrom": [[-4.358, 6.704, -18.714], [-1.34, 3.667, -18.699], [-7.357, 9.681, -18.688], [-1.711, 6.288, -18.353], [1.274, 3.304, -18.317], [-4.755, 9.335, -18.27], [0.226, 5.332, -17.814], [-2.784, 8.344, -17.74], [-5.778, 11.359, -17.739], [0.688, 7.619, -17.647], [-2.376, 10.6, -17.629], [3.691, 4.613, -17.615], [-1.897, 1.968, -17.144], [-7.918, 7.977, -17.109], [-4.907, 5.003, -17.022], [-5.265, 7.588, -16.9], [0.795, 1.614, -16.89], [-2.213, 4.576, -16.848], [-3.241, 6.521, -16.307], [-1.098, 7.017, -16.263], [1.791, 4.042, -16.222], [-4.214, 10.026, -16.159], [-0.358, 3.451, -16.132], [-6.427, 9.439, -15.991], [0.873, 6.016, -15.744], [-5.05, 12.011, -15.646], [-2.107, 8.849, -15.589], [-4.979, 6.319, -14.888], [-1.875, 4.043, -14.406], [2.597, 3.934, -13.997], [-3.502, 9.437, -13.925], [-7.356, 9.161, -13.858], [-1.072, 6.585, -13.704], [2.541, 6.394, -12.74], [-6.708, 6.964, -12.459], [-6.573, 10.955, -12.171], [0.123, 6.769, -11.208], [-4.214, 6.746, -11.196], [0.01, 2.272, -10.805], [-4.351, 11.248, -10.611], [-4.536, 4.615, -9.446], [-0.121, 4.652, -9.319], [-4.44, 8.751, -9.271], [-0.048, 0.068, -9.068], [-2.178, 8.975, -7.813], [-6.698, 8.995, -7.773], [2.127, 4.522, -7.78], [-2.323, 4.514, -7.833], [-2.25, 6.751, -6.324], [-2.25, 11.252, -6.324], [-6.75, 11.252, -6.324], [2.25, 6.751, -6.324], [0.0, 6.751, -4.631], [-4.5, 6.751, -4.631], [-4.5, 11.252, -4.631], [0.0, 2.25, -4.631], [0.0, 9.002, -2.94], [-4.5, 9.002, -2.94], [0.0, 0.0, -2.94], [0.0, 4.501, -2.94], [-2.25, 9.002, -1.47], [-6.75, 9.002, -1.47], [2.25, 4.501, -1.47], [-2.25, 4.501, -1.47], [-2.25, 6.751, 0.0], [-2.25, 11.252, 0.0], [-6.75, 11.252, 0.0], [2.25, 6.751, 0.0], [0.0, 6.751, 1.693], [-4.5, 6.751, 1.693], [-4.5, 11.252, 1.693], [0.0, 2.25, 1.693], [0.0, 9.002, 3.384], [-4.5, 9.002, 3.384], [0.0, 0.0, 3.384], [0.0, 4.501, 3.384], [-2.25, 9.002, 4.854], [-6.75, 9.002, 4.854], [2.25, 4.501, 4.854], [-2.25, 4.501, 4.854], [-2.25, 6.751, 6.324], [-2.25, 11.252, 6.324], [-6.75, 11.252, 6.324], [2.25, 6.751, 6.324], [0.001, 6.643, 8.064], [-4.518, 6.743, 8.055], [-4.478, 11.319, 8.026], [-0.0, 2.296, 8.039], [-4.247, 4.419, 9.611], [-8.944, 9.076, 9.714], [-0.042, 4.43, 9.87], [-4.504, 9.057, 9.647], [-6.656, 6.857, 11.299], [-6.686, 9.308, 11.192], [-2.31, 8.888, 11.303], [-2.27, 4.646, 11.28], [2.383, 4.312, 11.331], [-2.366, 2.253, 12.188], [2.763, 3.284, 13.803], [-3.083, 9.066, 13.853], [-0.282, 6.291, 13.925], [-4.144, 6.085, 14.66], [-1.11, 3.026, 14.706], [-7.108, 9.137, 14.716], [-1.971, 5.331, 15.693], [-4.979, 8.36, 15.695], [1.007, 2.39, 15.733], [-4.543, 10.603, 15.753], [-1.534, 7.613, 15.814], [1.437, 4.603, 15.861], [3.362, 3.435, 16.408], [-2.639, 9.444, 16.418], [0.358, 6.474, 16.454], [-7.513, 7.598, 16.621], [-1.513, 1.588, 16.654], [-4.503, 4.624, 16.65], [-5.623, 6.554, 17.157], [0.372, 0.536, 17.172], [-2.613, 3.551, 17.179], [-6.372, 9.99, 17.242], [-3.359, 6.992, 17.256], [-0.352, 3.998, 17.327], [-4.357, 8.931, 17.814], [-1.361, 5.933, 17.832], [1.657, 2.93, 17.847], [-4.712, 11.577, 18.229], [-1.713, 8.585, 18.243], [1.283, 5.576, 18.264], [-2.769, 10.599, 18.805], [3.237, 4.592, 18.818], [0.236, 7.601, 18.814], [-6.834, 8.336, 18.779], [-3.829, 5.341, 18.791], [-0.834, 2.331, 18.806], [-1.863, 4.23, 19.482], [-4.868, 7.231, 19.463], [1.134, 1.223, 19.473], [0.75, 3.842, 19.72], [-2.254, 6.85, 19.692], [-5.256, 9.847, 19.681], [-0.356, 5.805, 20.364], [-3.358, 8.805, 20.348], [2.645, 2.798, 20.361], [1.888, 6.255, 20.389], [-1.114, 9.256, 20.372], [-4.117, 12.258, 20.371], [-0.585, 0.711, 20.949], [-3.585, 3.713, 20.942], [-6.586, 6.717, 20.931], [-0.981, 3.313, 21.35], [-3.979, 6.314, 21.326], [-6.98, 9.323, 21.342], [0.979, 2.335, 21.913], [-2.02, 5.339, 21.9], [-5.026, 8.353, 21.895], [1.423, 4.587, 21.93], [-1.57, 7.584, 21.915], [-4.571, 10.587, 21.906], [0.383, 6.484, 22.579], [-2.618, 9.484, 22.551], [3.38, 3.482, 22.573], [-1.5, 1.594, 22.82], [-4.499, 4.597, 22.798], [-7.496, 7.608, 22.793], [-2.608, 3.567, 23.484], [-5.593, 6.561, 23.458], [0.397, 0.567, 23.506], [-0.362, 4.002, 23.47], [-3.359, 6.992, 23.424], [-6.364, 10.006, 23.492]]}, "structure_relaxed_in_r2scan": {"lattice_angstrom": [[4.5, 4.501, 0.0], [-9.0, 9.002, 0.0], [-2.981, 5.25, 42.771]], "species": ["Si", "Si", "Si", "Si", "Si", "Si", "Co", "Co", "Co", "Si", "Si", "Si", "Co", "Co", "Co", "Co", "Co", "Co", "Si", "Co", "Co", "Co", "Si", "Si", "Si", "Si", "Si", "Se", "Se", "Se", "Se", "Se", "Cd", "Cd", "Cd", "Cd", "Te", "Te", "Te", "Te", "Cd", "Cd", "Cd", "Cd", "Se", "Se", "Se", "Se", "Cd", "Cd", "Cd", "Cd", "Te", "Te", "Te", "Te", "Cd", "Cd", "Cd", "Cd", "Se", "Se", "Se", "Se", "Cd", "Cd", "Cd", "Cd", "Te", "Te", "Te", "Te", "Cd", "Cd", "Cd", "Cd", "Se", "Se", "Se", "Se", "Cd", "Cd", "Cd", "Cd", "Te", "Te", "Te", "Te", "Cd", "Cd", "Cd", "Cd", "Cd", "Se", "Se", "Se", "Se", "Cd", "Cd", "Cd", "Te", "Te", "Te", "Te", "Co", "Co", "Co", "Si", "Si", "Si", "Co", "Co", "Co", "Co", "Co", "Co", "Si", "Si", "Si", "Co", "Co", "Co", "Si", "Si", "Si", "Si", "Si", "Si", "Co", "Co", "Co", "Si", "Si", "Si", "Co", "Co", "Co", "Co", "Co", "Co", "Si", "Si", "Si", "Co", "Co", "Co", "Si", "Si", "Si", "Si", "Si", "Si", "Co", "Co", "Co", "Si", "Si", "Si", "Co", "Co", "Co", "Co", "Co", "Co", "Si", "Si", "Si", "Co", "Co", "Co"], "cartesian_positions_angstrom": [[-4.367, 6.712, -18.73], [-1.345, 3.675, -18.715], [-7.374, 9.688, -18.719], [-1.707, 6.295, -18.362], [1.269, 3.313, -18.341], [-4.754, 9.348, -18.282], [0.224, 5.333, -17.813], [-2.8, 8.333, -17.724], [-5.787, 11.367, -17.745], [0.69, 7.637, -17.672], [-2.395, 10.607, -17.659], [3.685, 4.624, -17.655], [-1.894, 1.97, -17.148], [-7.924, 7.99, -17.114], [-4.942, 5.009, -17.042], [-5.279, 7.591, -16.899], [0.804, 1.612, -16.915], [-2.211, 4.56, -16.848], [-3.245, 6.486, -16.329], [-1.088, 7.008, -16.254], [1.796, 4.046, -16.216], [-4.24, 10.03, -16.16], [-0.361, 3.444, -16.149], [-6.466, 9.435, -15.98], [0.876, 6.009, -15.767], [-5.058, 12.02, -15.671], [-2.108, 8.839, -15.599], [-5.0, 6.335, -14.917], [-1.891, 4.03, -14.381], [2.629, 3.969, -13.987], [-3.498, 9.456, -13.926], [-7.335, 9.14, -13.803], [-1.083, 6.57, -13.698], [2.578, 6.409, -12.708], [-6.69, 6.94, -12.45], [-6.552, 10.977, -12.177], [0.135, 6.765, -11.183], [-4.213, 6.738, -11.148], [0.04, 2.266, -10.76], [-4.339, 11.246, -10.584], [-4.533, 4.598, -9.42], [-0.129, 4.655, -9.307], [-4.449, 8.76, -9.25], [-0.053, 0.054, -9.045], [-2.178, 8.974, -7.787], [-6.699, 8.995, -7.744], [2.121, 4.521, -7.756], [-2.323, 4.511, -7.802], [-2.25, 6.751, -6.324], [-2.25, 11.252, -6.324], [-6.75, 11.252, -6.324], [2.25, 6.751, -6.324], [0.0, 6.751, -4.631], [-4.5, 6.751, -4.631], [-4.5, 11.252, -4.631], [0.0, 2.25, -4.631], [0.0, 9.002, -2.94], [-4.5, 9.002, -2.94], [0.0, 0.0, -2.94], [0.0, 4.501, -2.94], [-2.25, 9.002, -1.47], [-6.75, 9.002, -1.47], [2.25, 4.501, -1.47], [-2.25, 4.501, -1.47], [-2.25, 6.751, 0.0], [-2.25, 11.252, 0.0], [-6.75, 11.252, 0.0], [2.25, 6.751, 0.0], [0.0, 6.751, 1.693], [-4.5, 6.751, 1.693], [-4.5, 11.252, 1.693], [0.0, 2.25, 1.693], [0.0, 9.002, 3.384], [-4.5, 9.002, 3.384], [0.0, 0.0, 3.384], [0.0, 4.501, 3.384], [-2.25, 9.002, 4.854], [-6.75, 9.002, 4.854], [2.25, 4.501, 4.854], [-2.25, 4.501, 4.854], [-2.25, 6.751, 6.324], [-2.25, 11.252, 6.324], [-6.75, 11.252, 6.324], [2.25, 6.751, 6.324], [-0.0, 6.644, 8.046], [-4.515, 6.73, 8.037], [-4.482, 11.325, 8.004], [-0.002, 2.289, 8.019], [-4.294, 4.406, 9.638], [-8.985, 9.076, 9.728], [-0.023, 4.426, 9.872], [-4.502, 9.052, 9.623], [-6.674, 6.893, 11.443], [-6.69, 9.341, 11.123], [-2.324, 8.915, 11.273], [-2.271, 4.668, 11.233], [2.357, 4.33, 11.333], [-2.388, 2.284, 12.242], [2.802, 3.204, 13.816], [-3.083, 9.006, 13.872], [-0.373, 6.376, 13.898], [-4.212, 6.043, 14.631], [-1.115, 3.052, 14.717], [-7.151, 9.109, 14.673], [-2.03, 5.32, 15.634], [-4.992, 8.369, 15.67], [1.015, 2.392, 15.699], [-4.515, 10.592, 15.759], [-1.504, 7.619, 15.866], [1.479, 4.59, 15.899], [3.383, 3.413, 16.401], [-2.613, 9.44, 16.412], [0.373, 6.467, 16.41], [-7.5, 7.617, 16.618], [-1.504, 1.591, 16.641], [-4.494, 4.643, 16.648], [-5.618, 6.562, 17.194], [0.379, 0.529, 17.194], [-2.617, 3.54, 17.191], [-6.358, 9.987, 17.237], [-3.342, 6.993, 17.232], [-0.349, 3.988, 17.293], [-4.348, 8.936, 17.818], [-1.362, 5.921, 17.815], [1.656, 2.912, 17.854], [-4.718, 11.569, 18.245], [-1.725, 8.59, 18.266], [1.27, 5.575, 18.268], [-2.778, 10.589, 18.804], [3.223, 4.582, 18.8], [0.225, 7.588, 18.797], [-6.824, 8.337, 18.791], [-3.821, 5.344, 18.798], [-0.818, 2.329, 18.81], [-1.868, 4.229, 19.458], [-4.866, 7.239, 19.444], [1.134, 1.226, 19.464], [0.748, 3.85, 19.731], [-2.248, 6.851, 19.7], [-5.256, 9.853, 19.711], [-0.356, 5.801, 20.365], [-3.355, 8.802, 20.359], [2.646, 2.8, 20.373], [1.907, 6.26, 20.379], [-1.09, 9.268, 20.371], [-4.098, 12.266, 20.368], [-0.586, 0.704, 20.951], [-3.586, 3.703, 20.939], [-6.583, 6.716, 20.937], [-0.976, 3.311, 21.346], [-3.971, 6.317, 21.323], [-6.972, 9.325, 21.349], [0.968, 2.326, 21.919], [-2.025, 5.322, 21.901], [-5.025, 8.332, 21.904], [1.43, 4.589, 21.931], [-1.565, 7.584, 21.911], [-4.569, 10.588, 21.913], [0.377, 6.482, 22.579], [-2.624, 9.487, 22.548], [3.381, 3.486, 22.582], [-1.503, 1.595, 22.835], [-4.497, 4.591, 22.809], [-7.494, 7.612, 22.819], [-2.608, 3.556, 23.479], [-5.591, 6.554, 23.457], [0.394, 0.563, 23.499], [-0.358, 4.004, 23.492], [-3.349, 6.998, 23.432], [-6.35, 10.019, 23.502]]}}, {"contact_face": "(110)", "contact_strains_percent": [2.7, -3.2], "area_angstrom2": 81.0, "formula": "Cd35Co58Se20Si53Te19", "electron_barrier_eV": 0.36, "hole_barrier_eV": 0.73, "interface_energy_J_per_m2": 1.96, "rough_electron_barriers_at_the_semiconductors_upper_and_lower_faces_from_the_field_in_its_middle_eV": [0.1, 0.63], "k_mesh": [4, 2, 1], "largest_force_eV_per_angstrom": 0.102, "relaxation_settled": true, "thickest_mixed_layer_angstrom": 0.0, "contact_atoms": 111, "contact_atoms_over_3.6_angstrom_from_the_semiconductors": 77, "structure_from_the_learned_potential": {"lattice_angstrom": [[-4.5, 4.501, 0.0], [-9.0, -9.002, 0.0], [-1.338, 0.203, 43.698]], "species": ["Co", "Si", "Co", "Si", "Co", "Si", "Si", "Si", "Si", "Si", "Si", "Si", "Co", "Co", "Co", "Si", "Si", "Si", "Co", "Co", "Co", "Co", "Co", "Co", "Co", "Si", "Co", "Si", "Co", "Si", "Se", "Se", "Se", "Se", "Cd", "Cd", "Cd", "Te", "Te", "Te", "Te", "Cd", "Cd", "Cd", "Cd", "Se", "Se", "Se", "Se", "Cd", "Cd", "Cd", "Cd", "Te", "Te", "Te", "Te", "Cd", "Cd", "Cd", "Cd", "Se", "Se", "Se", "Se", "Cd", "Cd", "Cd", "Cd", "Te", "Te", "Te", "Te", "Cd", "Cd", "Cd", "Cd", "Se", "Se", "Se", "Se", "Cd", "Cd", "Cd", "Cd", "Te", "Te", "Te", "Te", "Cd", "Cd", "Cd", "Cd", "Se", "Se", "Se", "Se", "Cd", "Cd", "Cd", "Cd", "Te", "Te", "Te", "Si", "Co", "Si", "Co", "Co", "Co", "Co", "Co", "Co", "Si", "Si", "Si", "Co", "Co", "Co", "Si", "Si", "Si", "Si", "Si", "Si", "Si", "Si", "Si", "Co", "Co", "Co", "Co", "Co", "Co", "Co", "Co", "Co", "Si", "Si", "Si", "Co", "Co", "Co", "Si", "Si", "Si", "Si", "Si", "Si", "Co", "Co", "Co", "Si", "Si", "Si", "Co", "Co", "Co", "Co", "Co", "Co", "Si", "Si", "Si", "Co", "Co", "Co", "Si", "Si", "Si", "Si", "Si", "Si", "Co", "Co", "Co", "Si", "Si", "Si", "Co", "Co", "Co", "Co", "Co", "Co"], "cartesian_positions_angstrom": [[-8.748, -0.205, -18.174], [-8.304, -2.425, -18.149], [-11.76, -3.173, -18.147], [-5.279, 0.565, -18.114], [-5.716, 2.786, -18.118], [-11.332, -5.427, -18.084], [-3.169, -2.682, -17.579], [-9.184, -8.663, -17.549], [-6.197, -5.65, -17.558], [-2.823, -0.051, -17.171], [-8.84, -6.015, -17.179], [-5.812, -3.055, -17.182], [-10.838, -7.101, -16.635], [-7.838, -4.055, -16.617], [-4.844, -1.107, -16.61], [-10.129, -3.579, -16.579], [-7.104, -0.641, -16.55], [-4.038, 2.377, -16.36], [-8.965, -1.71, -15.96], [-5.927, 1.24, -15.92], [-11.988, -4.613, -15.909], [-4.11, -3.571, -15.806], [-1.125, -0.578, -15.78], [-7.146, -6.471, -15.73], [-9.45, -5.332, -15.118], [-2.999, -1.818, -15.102], [-6.432, -2.457, -15.086], [-9.138, -7.589, -15.06], [-3.413, 0.376, -15.042], [-5.956, -4.705, -15.014], [-8.409, -3.308, -14.391], [-5.453, -0.346, -14.315], [-11.238, -4.958, -13.735], [-1.556, 0.126, -13.562], [-6.942, -6.765, -13.049], [-6.657, -2.281, -12.152], [-2.394, 2.192, -11.822], [-4.165, -2.237, -11.086], [-9.202, -2.14, -11.05], [-4.925, 2.149, -10.918], [-8.807, -6.754, -10.839], [-4.512, -0.079, -9.28], [-4.5, -4.373, -9.306], [-8.99, -4.388, -9.296], [-4.488, 4.35, -9.256], [-11.23, -4.505, -7.8], [-6.745, -4.474, -7.812], [-6.777, -0.022, -7.785], [-2.257, 0.002, -7.782], [-2.25, 2.25, -6.324], [-11.251, -2.25, -6.324], [-6.75, -2.25, -6.324], [-6.75, 2.25, -6.324], [-9.0, -6.751, -4.631], [-9.0, -2.25, -4.631], [-4.5, -2.25, -4.631], [-4.5, 2.25, -4.631], [-9.0, -4.501, -2.94], [-4.5, -4.501, -2.94], [-4.5, 0.0, -2.94], [0.0, 0.0, -2.94], [-11.251, -4.501, -1.47], [-6.75, -4.501, -1.47], [-6.75, 0.0, -1.47], [-2.25, 0.0, -1.47], [-2.25, 2.25, 0.0], [-11.251, -2.25, 0.0], [-6.75, -2.25, 0.0], [-6.75, 2.25, 0.0], [-9.0, -6.751, 1.693], [-9.0, -2.25, 1.693], [-4.5, -2.25, 1.693], [-4.5, 2.25, 1.693], [-9.0, -4.501, 3.384], [-4.5, -4.501, 3.384], [-4.5, 0.0, 3.384], [0.0, 0.0, 3.384], [-11.251, -4.501, 4.854], [-6.75, -4.501, 4.854], [-6.75, 0.0, 4.854], [-2.25, 0.0, 4.854], [-2.25, 2.25, 6.324], [-11.251, -2.25, 6.324], [-6.75, -2.25, 6.324], [-6.75, 2.25, 6.324], [-9.029, -6.615, 8.017], [-9.01, -2.258, 8.034], [-4.478, -2.354, 8.025], [-4.478, 2.124, 8.025], [-0.078, 0.01, 9.441], [-4.4, -0.135, 9.745], [-9.007, -4.439, 9.836], [-8.928, -0.062, 9.803], [-11.444, -3.984, 11.038], [-6.635, -0.398, 11.206], [-2.061, -0.334, 11.222], [-6.727, -4.257, 11.301], [-6.741, 1.829, 12.55], [-6.634, -6.378, 12.774], [-4.129, 4.091, 12.855], [-6.394, -2.517, 13.403], [-3.97, 0.143, 13.821], [-10.058, -5.714, 13.868], [-8.484, -0.491, 14.258], [-5.438, 2.607, 14.798], [-3.157, 2.177, 14.794], [-11.388, -3.469, 14.879], [-7.297, 1.524, 15.372], [-10.372, -1.554, 15.416], [-13.282, -4.526, 15.463], [-2.437, -0.349, 15.661], [-5.414, -3.4, 15.631], [-8.429, -6.382, 15.67], [-7.38, -4.449, 16.056], [-4.404, -1.524, 16.172], [-10.346, -7.496, 16.194], [-7.846, -2.216, 16.189], [-4.823, 0.732, 16.202], [-10.822, -5.234, 16.292], [-6.792, -0.232, 16.729], [-9.753, -3.234, 16.762], [-3.78, 2.783, 16.869], [-9.425, -0.59, 17.199], [-6.424, 2.4, 17.218], [-12.42, -3.576, 17.266], [-6.182, -2.69, 17.696], [-9.157, -5.681, 17.774], [-3.174, 0.298, 17.785], [-0.937, -0.152, 17.829], [-6.938, -6.125, 17.815], [-3.922, -3.153, 17.809], [-11.062, -6.741, 18.474], [-5.067, -0.74, 18.438], [-8.06, -3.719, 18.434], [-10.678, -4.124, 18.681], [-4.69, 1.865, 18.691], [-7.686, -1.12, 18.665], [-12.636, -5.232, 19.359], [-6.644, 0.765, 19.322], [-9.638, -2.222, 19.317], [-8.594, -7.485, 19.382], [-2.593, -1.491, 19.37], [-5.592, -4.481, 19.354], [-7.552, -5.443, 19.918], [-1.553, 0.539, 19.936], [-4.559, -2.458, 19.909], [-10.152, -5.848, 20.324], [-4.154, 0.142, 20.317], [-7.152, -2.842, 20.296], [-9.176, -3.889, 20.882], [-3.178, 2.099, 20.901], [-6.175, -0.895, 20.884], [-11.418, -3.443, 20.896], [-5.421, 2.549, 20.903], [-8.419, -0.444, 20.879], [-13.32, -4.495, 21.564], [-7.318, 1.507, 21.559], [-10.318, -1.488, 21.549], [-8.433, -6.372, 21.791], [-2.434, -0.378, 21.8], [-5.434, -3.372, 21.783], [-10.391, -7.477, 22.458], [-4.387, -1.479, 22.449], [-7.391, -4.473, 22.443], [-10.842, -5.229, 22.451], [-4.838, 0.763, 22.457], [-7.84, -2.231, 22.442], [-9.799, -3.203, 23.018], [-3.793, 2.792, 23.038], [-6.793, -0.209, 23.022], [-12.411, -3.603, 23.428], [-6.397, 2.392, 23.439], [-9.4, -0.601, 23.411], [-6.935, -6.143, 23.983], [-0.926, -0.147, 23.999], [-3.919, -3.148, 23.988], [-9.177, -5.688, 24.001], [-3.165, 0.3, 24.012], [-6.169, -2.696, 23.992], [-11.072, -6.738, 24.654], [-5.062, -0.752, 24.66], [-8.073, -3.736, 24.649], [-10.696, -4.112, 24.883], [-4.669, 1.874, 24.893], [-7.677, -1.119, 24.882]]}, "structure_relaxed_in_r2scan": {"lattice_angstrom": [[-4.5, 4.501, 0.0], [-9.0, -9.002, 0.0], [-1.333, 0.209, 43.718]], "species": ["Co", "Si", "Co", "Si", "Co", "Si", "Si", "Si", "Si", "Si", "Si", "Si", "Co", "Co", "Co", "Si", "Si", "Si", "Co", "Co", "Co", "Co", "Co", "Co", "Co", "Si", "Co", "Si", "Co", "Si", "Se", "Se", "Se", "Se", "Cd", "Cd", "Cd", "Te", "Te", "Te", "Te", "Cd", "Cd", "Cd", "Cd", "Se", "Se", "Se", "Se", "Cd", "Cd", "Cd", "Cd", "Te", "Te", "Te", "Te", "Cd", "Cd", "Cd", "Cd", "Se", "Se", "Se", "Se", "Cd", "Cd", "Cd", "Cd", "Te", "Te", "Te", "Te", "Cd", "Cd", "Cd", "Cd", "Se", "Se", "Se", "Se", "Cd", "Cd", "Cd", "Cd", "Te", "Te", "Te", "Te", "Cd", "Cd", "Cd", "Cd", "Se", "Se", "Se", "Se", "Cd", "Cd", "Cd", "Cd", "Te", "Te", "Te", "Si", "Co", "Si", "Co", "Co", "Co", "Co", "Co", "Co", "Si", "Si", "Si", "Co", "Co", "Co", "Si", "Si", "Si", "Si", "Si", "Si", "Si", "Si", "Si", "Co", "Co", "Co", "Co", "Co", "Co", "Co", "Co", "Co", "Si", "Si", "Si", "Co", "Co", "Co", "Si", "Si", "Si", "Si", "Si", "Si", "Co", "Co", "Co", "Si", "Si", "Si", "Co", "Co", "Co", "Co", "Co", "Co", "Si", "Si", "Si", "Co", "Co", "Co", "Si", "Si", "Si", "Si", "Si", "Si", "Co", "Co", "Co", "Si", "Si", "Si", "Co", "Co", "Co", "Co", "Co", "Co"], "cartesian_positions_angstrom": [[-8.769, -0.203, -18.171], [-8.307, -2.432, -18.171], [-11.777, -3.169, -18.134], [-5.281, 0.564, -18.132], [-5.73, 2.79, -18.1], [-11.331, -5.433, -18.112], [-3.192, -2.686, -17.612], [-9.202, -8.659, -17.558], [-6.214, -5.649, -17.578], [-2.816, -0.054, -17.192], [-8.846, -6.016, -17.206], [-5.819, -3.044, -17.206], [-10.835, -7.107, -16.642], [-7.838, -4.065, -16.624], [-4.851, -1.099, -16.606], [-10.137, -3.587, -16.602], [-7.115, -0.638, -16.576], [-4.035, 2.368, -16.362], [-8.963, -1.735, -15.941], [-5.928, 1.225, -15.912], [-11.99, -4.612, -15.896], [-4.115, -3.565, -15.82], [-1.111, -0.575, -15.767], [-7.144, -6.468, -15.728], [-9.454, -5.309, -15.136], [-2.978, -1.831, -15.161], [-6.451, -2.463, -15.081], [-9.129, -7.572, -15.08], [-3.398, 0.323, -15.029], [-5.94, -4.703, -15.067], [-8.404, -3.318, -14.378], [-5.444, -0.365, -14.322], [-11.244, -4.973, -13.723], [-1.53, 0.231, -13.576], [-6.91, -6.8, -13.042], [-6.665, -2.285, -12.143], [-2.394, 2.216, -11.769], [-4.174, -2.242, -11.075], [-9.196, -2.132, -11.011], [-4.929, 2.164, -10.889], [-8.797, -6.742, -10.812], [-4.519, -0.079, -9.263], [-4.502, -4.358, -9.267], [-8.992, -4.386, -9.261], [-4.497, 4.362, -9.223], [-11.228, -4.504, -7.782], [-6.747, -4.472, -7.791], [-6.777, -0.024, -7.769], [-2.265, 0.007, -7.768], [-2.25, 2.25, -6.324], [-11.251, -2.25, -6.324], [-6.75, -2.25, -6.324], [-6.75, 2.25, -6.324], [-9.0, -6.751, -4.631], [-9.0, -2.25, -4.631], [-4.5, -2.25, -4.631], [-4.5, 2.25, -4.631], [-9.0, -4.501, -2.94], [-4.5, -4.501, -2.94], [-4.5, 0.0, -2.94], [0.0, 0.0, -2.94], [-11.251, -4.501, -1.47], [-6.75, -4.501, -1.47], [-6.75, 0.0, -1.47], [-2.25, 0.0, -1.47], [-2.25, 2.25, 0.0], [-11.251, -2.25, 0.0], [-6.75, -2.25, 0.0], [-6.75, 2.25, 0.0], [-9.0, -6.751, 1.693], [-9.0, -2.25, 1.693], [-4.5, -2.25, 1.693], [-4.5, 2.25, 1.693], [-9.0, -4.501, 3.384], [-4.5, -4.501, 3.384], [-4.5, 0.0, 3.384], [0.0, 0.0, 3.384], [-11.251, -4.501, 4.854], [-6.75, -4.501, 4.854], [-6.75, 0.0, 4.854], [-2.25, 0.0, 4.854], [-2.25, 2.25, 6.324], [-11.251, -2.25, 6.324], [-6.75, -2.25, 6.324], [-6.75, 2.25, 6.324], [-9.03, -6.597, 8.007], [-9.011, -2.255, 8.03], [-4.478, -2.317, 8.02], [-4.469, 2.128, 8.01], [-0.057, 0.018, 9.415], [-4.404, -0.104, 9.761], [-9.031, -4.43, 9.847], [-8.921, -0.036, 9.759], [-11.451, -3.928, 11.024], [-6.652, -0.369, 11.165], [-2.029, -0.344, 11.197], [-6.724, -4.233, 11.261], [-6.766, 1.829, 12.58], [-6.632, -6.324, 12.802], [-4.174, 4.166, 12.864], [-6.357, -2.572, 13.422], [-4.002, 0.105, 13.842], [-10.087, -5.682, 13.873], [-8.434, -0.538, 14.295], [-5.43, 2.62, 14.837], [-3.183, 2.166, 14.785], [-11.386, -3.468, 14.878], [-7.284, 1.513, 15.363], [-10.362, -1.56, 15.411], [-13.272, -4.511, 15.463], [-2.452, -0.362, 15.663], [-5.391, -3.41, 15.644], [-8.43, -6.364, 15.644], [-7.367, -4.445, 16.072], [-4.394, -1.537, 16.204], [-10.34, -7.503, 16.204], [-7.849, -2.214, 16.233], [-4.833, 0.718, 16.188], [-10.825, -5.239, 16.289], [-6.794, -0.24, 16.751], [-9.763, -3.24, 16.782], [-3.777, 2.782, 16.876], [-9.418, -0.596, 17.209], [-6.419, 2.392, 17.241], [-12.42, -3.574, 17.271], [-6.17, -2.696, 17.722], [-9.155, -5.681, 17.78], [-3.172, 0.296, 17.799], [-0.924, -0.169, 17.821], [-6.926, -6.135, 17.797], [-3.899, -3.164, 17.798], [-11.064, -6.747, 18.46], [-5.066, -0.749, 18.436], [-8.06, -3.72, 18.43], [-10.686, -4.133, 18.696], [-4.688, 1.854, 18.704], [-7.684, -1.133, 18.676], [-12.638, -5.234, 19.37], [-6.638, 0.756, 19.34], [-9.641, -2.226, 19.33], [-8.598, -7.468, 19.371], [-2.595, -1.481, 19.37], [-5.591, -4.468, 19.345], [-7.54, -5.448, 19.92], [-1.542, 0.536, 19.942], [-4.545, -2.464, 19.918], [-10.154, -5.846, 20.327], [-4.155, 0.141, 20.328], [-7.154, -2.844, 20.308], [-9.161, -3.899, 20.884], [-3.163, 2.09, 20.898], [-6.161, -0.906, 20.891], [-11.42, -3.44, 20.905], [-5.421, 2.55, 20.914], [-8.419, -0.443, 20.89], [-13.32, -4.498, 21.565], [-7.318, 1.502, 21.56], [-10.32, -1.492, 21.546], [-8.441, -6.373, 21.802], [-2.437, -0.381, 21.814], [-5.44, -3.374, 21.796], [-10.389, -7.478, 22.465], [-4.384, -1.48, 22.455], [-7.389, -4.474, 22.448], [-10.854, -5.216, 22.462], [-4.844, 0.78, 22.467], [-7.849, -2.215, 22.455], [-9.799, -3.206, 23.023], [-3.794, 2.79, 23.045], [-6.788, -0.212, 23.032], [-12.417, -3.594, 23.439], [-6.398, 2.399, 23.452], [-9.403, -0.596, 23.418], [-6.923, -6.146, 24.003], [-0.917, -0.152, 24.022], [-3.906, -3.155, 24.004], [-9.181, -5.689, 24.001], [-3.169, 0.298, 24.018], [-6.173, -2.695, 23.993], [-11.082, -6.74, 24.655], [-5.069, -0.753, 24.657], [-8.081, -3.739, 24.647], [-10.702, -4.117, 24.901], [-4.674, 1.872, 24.92], [-7.682, -1.121, 24.91]]}}], "notes_on_the_results": {"notes": ["in cells 2 and 3 the two interfaces together are rich in the semiconductor's anions, as the search could choose among a face's endings and add atoms; a real contact with fewer to draw on could have another barrier", "at electron barriers under 0.14 eV the Fermi level is inside r²SCAN's own conduction band, whose electrons may hold the barrier up", "the search could add or remove atoms at the chemical potentials given, as if from a reservoir, and the interface energy includes what that gained; had the two crystals been their only source, with pure elements left over or the alloy's proportions shifted, the same cells would give 2.26 J/m², or less if those elements reacted in turn", "along (001) this ordered alloy is a stack of pure planes, and the search tried only three of each face's four endings, so which parent compound's layer meets the contact, and a surplus of up to a plane, may come from that limit or from only a slight preference"]}, "run_times": ["structure search with the learned potential PET-MAD, 3 runs (86 to 185 atoms): 716 to 1,442 s each on 16 vCPUs (AMD EPYC).", "r²SCAN relaxation in our DFT code, 3 runs (86 to 185 atoms): 91 to 521 s each on 16 vCPUs (AMD EPYC).", "r²SCAN single point in our DFT code (86 atoms): 262 s on 16 vCPUs (AMD EPYC).", "r²SCAN single point in our DFT code (170 atoms): 388 s on 16 vCPUs (Intel Xeon).", "r²SCAN single point in our DFT code (185 atoms): 147 s on 60 vCPUs (Intel Xeon)."]}